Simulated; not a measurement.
{"formula": "Rb4LaNp3S8", "space_group": "R-3m", "property": "refractive index and optical absorption", "method": {"name": "r²SCAN+rVV10 by independent particles, moved to HSE06's gap, without excitons, local fields, phonons or spin–orbit coupling", "program": "dft", "known_error": "We have no test on magnets, and in our tests on 54 other crystals with direct gaps over 1.2 eV, it missed the refractive index measured below the gap by 3% on average."}, "notes": ["Spin–orbit coupling, which is left out, splits a partly filled f shell, and may change the gap and this spectrum markedly.", "The onsets share the error of HSE06's gap. We have no test on such magnets, and in our tests on four magnetic dioxides of actinides HSE06 missed the measured gap by 0.3 eV on average.", "The remaining notes are on the crystal's structure and ground state.", "A partly filled 5f shell has several states in r²SCAN, and a calculation can end in one that is up to 0.1 eV per atom above the lowest, with another gap and another ranking of the magnetic orders.", "The ground state's moments on neptunium are the spins alone, without the orbital moments that spin–orbit coupling brings. The real moments on neptunium, and their order, may be quite different, or they may vanish.", "r²SCAN puts the filled 5f levels of neptunium too high and the empty ones too low, so the real gap may be much wider than r²SCAN's.", "The ground state's two gaps alone don't show whether spin–orbit coupling has inverted the bands.", "With spin–orbit coupling a gap in r²SCAN+rVV10 is usually too narrow, unless the bands are inverted, so it needn't be nearer the real one than the gap without.", "r²SCAN+rVV10 can choose the wrong magnetic order, or give one to a crystal that really has none."], "caution": "Some of these results are doubtful; see the notes after them.", "structure": {"cell": {"a": 8.409, "c": 22.784}, "sites": [["Rb", "3a", 0, 0, 0], ["Rb", "9e", 0.5, 0, 0], ["La", "3b", 0, 0, 0.5], ["Np", "9d", 0.5, 0, 0.5], ["S", "6c", 0, 0, 0.2317], ["S", "18h", 0.1639, 0.8361, 0.1005]], "relaxed_in": "r²SCAN+rVV10", "starting_structure": "a calculated one from the Alexandria database"}, "values": {"refractive_index_at_long_wavelengths": 2.31, "electronic_permittivity": 5.36, "refractive_index_at_589_nm": 2.63, "refractive_index_at_589_nm_by_polarisation": {"across c": 2.82, "along c": 2.23}, "birefringence_at_long_wavelengths": 0.329, "birefringence_at_589_nm": 0.59, "abbe_number": null, "onset_of_direct_absorption_at_1_per_μm_eV": 1.65, "onset_above_band_gap_eV": 0.08, "onset_of_direct_absorption_at_10_per_μm_eV": 2.18, "direct_absorption_at_589_nm_per_μm": 9.2, "efficiency_of_an_ideal_solar_cell_0.5_μm_thick_by_direct_absorption_percent": 28.1}, "ground_state": {"method": "r²SCAN+rVV10", "program": "dft", "energy_above_hull_meV_per_atom": 0, "magnetic_order": "ferromagnetic", "kind_of_order_is_decided_in_this_method": false}, "notes_on_the_results": {"notes": ["Every transition is moved up by 0.90 eV, which makes the least direct gap 1.57 eV, as in HSE06. That is also its band gap. The calculated cell is nearly 4 copies of a smaller one, whose bands it folds together, so the least direct gap here may be an indirect gap of that smaller cell.", "The transition across r²SCAN+rVV10's least direct gap, at Γ in this cell's folded zone, is weak: its Kane energy 2|p|²/m is 0.11 eV, as a mean over polarisations (0.16 across c and 0.00 along c). Several states lie at each end, and the Kane energy is summed over those at one end. The first transition at that point whose mean Kane energy is 1 eV or more lies 1.41 eV higher.", "Some polarisation reaches 1 per μm at 1.63 eV, and at 2.15 eV all of them do, a spread of 0.53 eV. By axis, it is first reached at 1.63 eV across c and 2.15 eV along c.", "Up to 9 eV, the mean ε₂, smoothed by 0.1 eV, has peaks of 3.8 at 2.4 eV and 5.3 at 5.9 eV.", "Light of 589 nm lies above the direct gap, so the index there is the real part of a complex one, which we haven't tested and which can change fast with the wavelength. The mean index doesn't rise from 656 nm to 486, where it is 2.72 and 2.00, so it has no Abbe number.", "Sunlight (AM1.5G) offers 26.6 mA/cm² above the band gap of 1.57 eV, of which a film 500 nm thick on a mirror, with no reflection at its front, absorbs 24.1. With only the radiative loss of a perfect absorber with that gap, a film's efficiency would be 28.1%. That is as uncertain as the absorption near the edge.", "The shift exceeds the gap that it corrects, so the strength of the absorption near the edge is uncertain. Where that absorption is strong, the index is uncertain too, even at long wavelengths. In a magnet one shift for all transitions is crude, and those within an ion's own shell, which colour many such crystals, are missing. With Np, spin–orbit coupling could lower the edge by anything from almost nothing to about 1.2 eV, and no value from this spectrum is corrected for that. If p, d or f levels of Np form a band edge, spin–orbit coupling mixes them, which can brighten a weak or forbidden transition, though not one that parity forbids, and can shrink the spread between polarisations. r²SCAN+rVV10 misplaces the f levels of La and Np, so the transitions from or to them are unreliable.", "The remaining notes are on the crystal's structure and ground state.", "The magnetic order is undecided, since the lowest states are too close to rank with confidence.", "The gap depends on the order: in r²SCAN+rVV10 and on the same k-points, another state, with opposed spins and no net moment, has a gap that is 0.14 eV wider."]}, "run_times": {"this_property": ["HSE06 single point with band energies, 2 runs (16 atoms, 16 k-points, bands at 2 k-points, spin-polarised): 4.4 to 6.1 min each on 16 vCPUs (Intel Xeon).", "PBEsol+U single point, with its SCF unconverged (16 atoms, 9 k-points, spin-polarised): 6.6 min on 4 vCPUs (Intel Xeon).", "PBEsol+U single point, 2 runs (16 atoms, 9 k-points, spin-polarised): 15 to 71 s each on 4 vCPUs (Intel Xeon).", "PBEsol+U search for the lowest filling of the orbitals (16 atoms, 9 k-points, spin-polarised, light settings): 72 s on 4 vCPUs (Intel Xeon).", "r²SCAN+rVV10 single point with independent-particle optics, 2 runs (16 atoms, 98 k-points, spin-polarised): 49 s (1 k-point for the optics, 74 empty bands) and 4.1 min (130 empty bands, k·p interpolation between the k-points) on 16 vCPUs (AMD EPYC).", "Together these used 4.7 vCPU-hours."]}}